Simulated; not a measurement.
{"formula": "Sr6YCr(BO3)6", "space_group": "R-3", "property": "vacancy", "of": {"defect": "B vacancy", "charge": 0}, "method": {"name": "r²SCAN+U (U = 1 eV on Cr) supercell, relaxed in a fixed cell", "program": "dft", "known_error": ""}, "notes": ["It is in a ferromagnetic supercell of 128 atoms that repeats every 12.2 Å.", "In the compound the chemical potential of B is at most its element's, and wherever it is lower, the vacancy costs less by as much.", "Only the neutral defect was calculated, though in a crystal with a gap a charged one may cost less.", "The remaining notes are on the crystal's structure and ground state.", "In our tests on oxides, the gap in r²SCAN with a U missed measured ones by 0.5 eV on average, and was about as often too wide as too narrow.", "r²SCAN+U can choose the wrong magnetic order, or give one to a crystal that really has none."], "caution": "The crystal's structure or ground state is in some doubt; see the notes after the results.", "structure": {"cell": {"a": 12.194, "c": 9.141}, "sites": [["Sr", "18f", 0.0426, 0.4716, 0.3049], ["Y", "3a", 0, 0, 0], ["Cr", "3b", 0, 0, 0.5], ["B", "18f", 0.057, 0.1923, 0.2414], ["O", "18f", 0.0071, 0.2632, 0.1908], ["O", "18f", 0.0326, 0.8715, 0.1509], ["O", "18f", 0.0432, 0.157, 0.3874]], "relaxed_in": "r²SCAN+U (U = 1 eV on Cr)", "starting_structure": "a calculated one from the Materials Cloud three-dimensional crystals database, as copied in the data set Massive Atomic Diversity"}, "values": {"formation_energy_with_its_atom_put_in_its_element_eV": 8.78, "element_as": "α-rhombohedral B (space group R-3m)", "change_of_net_moment_muB": -1.0}, "ground_state": {"method": "r²SCAN+U", "program": "dft", "energy_above_hull_meV_per_atom": 0, "magnetic_order": "ferromagnetic", "kind_of_order_is_decided_in_this_method": false}, "notes_on_the_results": {"notes": ["Relaxing moves the nearest atoms: 3 O by between 0.39 Å inwards and 0.25 Å outwards. The distances that shorten by 0.4 Å or more, to under 3.6 Å, are 1 O–O from 2.39 to 1.48 Å, 1 O–Y from 3.62 to 3.17 Å and 1 O–Sr from 4.10 to 3.47 Å.", "The crystal's gap in r²SCAN+U is 3.83 eV, and the vacancy leaves 3.0 electrons in it, about 0.4 eV above the valence band, and 1.0 empty states in it, about 1.4 eV above the valence band. Further empty levels lie down to about 0.3 eV under the conduction band, and further filled levels lie up to about 0.3 eV above the valence band.", "If B's charge in the crystal is +3, as was assumed, its vacancy leaves three holes. A U can hold them on single atoms, so relaxations were started with them on chosen atoms, and with none chosen. In the lowest, they go partly to 1 Cr at 3.2 Å from the empty site. The moment within that atom's sphere is 1.8 μB, against 2.5 in the crystal. Every start ended in that state. No start put a lone hole on a single anion. Other placements may be lower.", "A learned potential (PET-OMat) gave DFT its first guess. It also pushed the atoms around this vacancy to look for other minima, and the lowest that it reached in that way led DFT to the form that counts. Such a search can miss a still lower one. Four further starting structures for DFT had a new bond between two of the vacancy's anions, or one anion moved into the empty site. Those gave no clearly lower form. Also relaxed: the same site from a starting structure with bonded anions, 0.49 eV higher (its largest move is O's 1.05 Å and its shortest new contact is O–O at 1.37 Å); the same site from a starting structure with bonded anions, 0.56 eV higher (its largest move is O's 0.60 Å, its shortest new contact is O–O at 1.48 Å and its highest filled level lies about 0.3 eV above the valence band); the same site from its first guess, 0.82 eV higher (its largest move is O's 0.29 Å).", "The remaining notes are on the crystal's structure and ground state.", "The magnetic order is undecided, since the lowest states are too close to rank with confidence. The spins lie 7.7 Å or more apart and hardly couple, so they would be paramagnetic at all but the lowest temperatures."]}, "run_times": {"this_property": ["The learned potential PET-OMat, relaxations of a supercell with a vacancy (127 atoms, 1 defect position): 2.6 min on 16 vCPUs (AMD EPYC).", "r²SCAN+U relaxation in a fixed cell, 19 runs (4 k-points, spin-polarised): from 54 s (128 atoms, 6 steps) to 17 min (127 atoms, 14 steps) on 16 vCPUs, summing to 75 min.", "r²SCAN+U single point (32 atoms, 16 k-points, spin-polarised): 28 s on 4 vCPUs (Intel Xeon).", "r²SCAN+U single point, 2 runs (spin-polarised): 15 s (32 atoms, 4×4×4 k-mesh) and 9.3 min (127 atoms, 16 k-points) on 16 vCPUs (Intel Xeon).", "Together these used 23 vCPU-hours.", "Its runs, timed or not, include those on the perfect crystal, but not any shared ones behind its element's energy."]}}